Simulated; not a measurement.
{"formula": "MgTiO3", "space_group": "Pnma", "property": "electric field gradients and quadrupole couplings", "method": {"name": "r²SCAN", "program": "dft", "known_error": "In our tests on 74 crystals, 83 quadrupole couplings of various elements lay typically 10% from the measured ones, and within 25% four times in five, though small ones can be far off."}, "notes": ["The gradients are for atoms at rest. Vzz is the tensor's principal value of largest size. A coupling is the size of eQVzz/h, for the isotope's tabulated quadrupole moment Q (Stone, IAEA, INDC(NDS)-0833, 2021). A site's number counts its element's sites in the structure's order.", "The remaining notes are on the crystal's structure and ground state.", "The gap in r²SCAN is typically 20 to 30% too narrow, by our tests."], "caution": "Some of these results are doubtful; see the notes after them.", "values": {"sites": {"Mg": {"Vzz_1e21_V_per_m2": -1.45, "asymmetry": 0.53, "isotope": "25Mg", "quadrupole_coupling_size_MHz": 6.96, "highest_NQR_line_MHz": 1.99}, "Ti": {"Vzz_1e21_V_per_m2": 2.1, "asymmetry": 0.31, "Vzz_axis": "at 73° to its shortest bond (to O)", "isotope": "49Ti", "quadrupole_coupling_size_MHz": 12.5, "highest_NQR_line_MHz": 2.66}, "O1": {"Vzz_1e21_V_per_m2": -1.98, "asymmetry": 0.93, "isotope": "17O", "quadrupole_coupling_size_MHz": 1.23, "highest_NQR_line_MHz": 0.328}, "O2": {"Vzz_1e21_V_per_m2": 1.14, "asymmetry": 0.93, "isotope": "17O", "quadrupole_coupling_size_MHz": 0.705, "highest_NQR_line_MHz": 0.189}}}, "structure": {"cell": {"a": 5.272, "b": 7.402, "c": 5.039}, "sites": [["Mg", "4c", 0.0586, 0.25, 0.4874], ["Ti", "4a", 0, 0, 0], ["O", "4c", 0.4437, 0.25, 0.6256], ["O", "8d", 0.1887, 0.5663, 0.6837]], "relaxed_in": "r²SCAN", "starting_structure": "a calculated one from the Alexandria database"}, "ground_state": {"method": "r²SCAN", "program": "dft", "energy_above_hull_meV_per_atom": 81, "magnetic_order": "none"}, "notes_on_the_results": {"notes": ["Where the asymmetry is near 1, Vzz's sign and axis say little.", "The remaining notes are on the crystal's structure and ground state.", "The crystal lies 81 meV per atom above another structure of this formula, a measured one (COD 9003758) in space group R-3."]}, "run_times": {"this_property": ["r²SCAN single point with electric field gradients (20 atoms, 200 k-points): 18 s on 4 vCPUs (AMD EPYC)."]}}